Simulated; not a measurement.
{"formula": "AgSn2SbTe4", "space_group": "P2/m", "property": "plasma frequency and Fermi velocity", "method": {"name": "r²SCAN+rVV10", "program": "The DFT code and BoltzTraP2 26.3.1", "known_error": "In our tests on 28 metals, its plasma frequencies missed the measured ones by 13% in the median and were mostly too high, most of all in the magnets Fe and FeSn, at 1.7 and 2.6 times the measured."}, "notes": ["BoltzTraP2 interpolated the bands from 5016 irreducible k-points. The sums over the Fermi surface are at 300 K, without spin–orbit coupling. The plasma frequency is Drude's, unscreened. All electrons are taken to have one mean free path λ, which isn't calculated. Correlations that make electrons heavier are left out.", "The remaining notes are on the crystal's structure and ground state.", "r²SCAN+rVV10 puts Cu's and Ag's filled d levels too high, so such a compound's gap is typically 0.6 to 1.1 eV too narrow, and can close."], "values": {"plasma_frequency_eV": 2.52, "rms_fermi_velocity_1e5_m_per_s": 6.25, "resistivity_times_mean_free_path_1e-16_ohm_m2": 52.8, "lowest_plasma_frequency_eV": 1.9, "highest_plasma_frequency_eV": 2.92, "resistivity_times_mean_free_path_along_best_axis_1e-16_ohm_m2": 43.3, "resistivity_times_mean_free_path_along_worst_axis_1e-16_ohm_m2": 78.5}, "structure": {"cell": {"a": 7.521, "b": 4.426, "c": 7.526, "beta": 109.57}, "sites": [["Ag", "1a", 0, 0, 0], ["Sn", "1e", 0.5, 0.5, 0], ["Sn", "1g", 0.5, 0, 0.5], ["Sb", "1f", 0, 0.5, 0.5], ["Te", "2m", 0.2415, 0, 0.7556], ["Te", "2n", 0.2386, 0.5, 0.2412]], "relaxed_in": "r²SCAN+rVV10", "starting_structure": "a calculated one from the Alexandria database"}, "ground_state": {"method": "r²SCAN+rVV10", "program": "dft", "energy_above_hull_meV_per_atom": 31, "magnetic_order": "none"}, "notes_on_the_results": {"notes": ["The plasma frequency is 2.92 eV along b, 2.64 at 5° from [101] and 1.90 at 5° from [10−1], with a root mean square of 2.52. On their own k-mesh, these sums have 0.18 states per eV and atom at the Fermi level.", "The resistivity times λ is 43.3 × 10⁻¹⁶ Ω m² along b, 47.7 at 4° from [101] and 78.5 at 4° from [10−1], with a harmonic mean of 52.8."]}, "run_times": {"this_property": ["r²SCAN+rVV10 single point with band energies, 11 runs (8 atoms, 210 k-points): from 9 s (bands at 100 k-points) to 51 s (bands at 1,808 k-points) on 16 vCPUs (AMD EPYC), summing to 4.5 min.", "BoltzTraP2, band interpolation and Boltzmann transport, 4 runs (8 atoms, 5 bands): from 4 s (100 irreducible k-points) to 15 s (1,808 irreducible k-points) on 4 vCPUs (AMD EPYC), summing to 33 s.", "BoltzTraP2, band interpolation and Boltzmann transport (8 atoms, 5 bands, 5,016 irreducible k-points): 57 s on 32 vCPUs (Intel Xeon).", "Together these used 1.7 vCPU-hours."]}}